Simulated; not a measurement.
{"formula": "Ca3Pd2Cu7", "space_group": "R-3m", "property": "orbital make-up of the electronic states", "method": {"name": "r²SCAN, with Löwdin's projections of the states", "program": "our DFT code", "known_error": "In our tests on 61 crystals, our DFT code and VASP agreed within 0.05 eV on a centre and 1 point on a share nine times in ten, but another choice of orbitals often changes a share by 10 to 60% of itself, and typically moves a centre by 0.1 eV, or by 0.3 for an early metal's d and 0.7 for a metal's p."}, "notes": ["Our DFT code projects the states on free atoms' orbitals, made orthogonal by Löwdin's method, and our own script averages over energy, so counts and shares are approximate.", "A shell's centre is the mean energy of the middle 80% of its filled states, over all its element's atoms, and its marks are the means around their 10% and 90% points. Its count includes its share of the bonds, so a formally empty shell has one too.", "Energies are from the Fermi level, and states are counted down to −12 eV. A shell may have gaps between its marks, so its centre is a mean and needn't be a level. Weight in a distant band can pull a mark far out, and the centre too.", "Densities of states are of both spins, and are converged to about 5%, except beside narrow peaks and in dips. Those at the Fermi level are averaged over about 0.1 eV, so beside a steep edge they take in its tail.", "The empty d shell of Ca is projected on for the shares, and not for the counts.", "The d shell of Ca is wide enough to take in part of the neighbours' states, so its weight at the Fermi level can be too high."], "caution": "Some of these results are doubtful; see the notes after them.", "structure": {"cell": {"a": 5.144, "c": 25.578}, "sites": [["Ca", "3a", 0, 0, 0], ["Ca", "6c", 0, 0, 0.1403], ["Pd", "6c", 0, 0, 0.3323], ["Cu", "3b", 0, 0, 0.5], ["Cu", "18h", 0.166, 0.834, 0.4172]], "relaxed_in": "r²SCAN", "starting_structure": "a calculated one from the Alexandria database"}, "values": {"filled_shells": {"Pd 4d": {"electrons_per_atom": 9.6, "centre_eV": -2.89, "lower_mark_eV": -4.5, "upper_mark_eV": -1.4}, "Cu 3d": {"electrons_per_atom": 9.8, "centre_eV": -3.07, "lower_mark_eV": -4.1, "upper_mark_eV": -2.0}}, "states_at_the_fermi_level_per_eV_per_atom": 0.42, "mean_states_per_eV_per_atom_in_ranges_from_the_fermi_level": {"−1.5 to 0 eV": 0.49, "−0.3 to 0 eV": 0.39, "0 to 0.3 eV": 0.48, "0 to 1.5 eV": 0.45}, "shares_at_the_fermi_level_percent": {"Ca 3d": 23, "Cu 3d": 17, "Pd 4d": 7, "the rest": 53}, "states_at_the_fermi_level_per_eV_per_atom_of_its_element": {"Ca 3d": 0.38, "Pd 4d": 0.17, "Cu 3d": 0.12}}, "ground_state": {"method": "r²SCAN", "program": "our DFT code", "energy_above_hull_meV_per_atom": 64, "magnetic_order": "none"}, "notes_on_the_results": {"notes": ["Within 1.5 eV of the Fermi level the density of states, per eV and atom and averaged over about 0.1 eV, is highest (1.30) at −1.40 eV. It stays above half of that from −1.53 to −1.27 eV, which reaches beyond those 1.5 eV. Within 1.5 eV of the Fermi level it is lowest (0.25) at +0.45 eV.", "The rest of the states lies in shells that aren't named, such as most elements' outer s, or in no orbital, as between the atoms. At the Fermi level it is so large that the named shells are a poor description. Most metals' empty p shells aren't projected on, so their neighbours' counts and shares take in part of that weight."]}, "run_times": {"this_property": ["Our DFT code, r²SCAN single point with density of states, 2 runs (12 atoms, 8×8×8 k-mesh, 15×15×15 k-mesh for the density of states): 65 to 72 s each on 16 vCPUs (Intel Xeon).", "Of these, the runs added for the analysis of the shells (methods run: r²SCAN) used 19 vCPU-minutes.", "Of these, the runs added for the analysis of the Fermi level (methods run: r²SCAN) used 17 vCPU-minutes.", "A calculation may also rest on runs that weren't added for it."]}}